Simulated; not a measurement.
{"formula": "K2CrO4", "space_group": "Pnma", "property": "the electronic and static permittivities, Born charges and optical vibrations at Γ", "method": {"name": "the dielectric response, starting from the crystal as relaxed in LDA", "program": "our DFT code", "run_in": "LDA", "as_run": ["Our DFT code calculated the response to a field and the vibrations at Γ by perturbation theory in LDA, for the relaxed crystal."], "by_quantity": ["birefringence: LDA, of the electrons alone, at long wavelengths; in size", "refractive index: LDA, of the electrons alone, at long wavelengths"], "in_general": "Perturbation theory gives the electronic permittivity and, except in most magnets, the Born charges. Where it can't take the ground state's functional, another stands in. Harmonic vibrations give the ions' part. Against measurements, r²SCAN's electronic permittivity was typically 5% off (HSE06's 2%), at worst 31% high or 66% low, and the top frequency 3%. Across 120 crystals, r²SCAN's static permittivity was typically 4% off below 20, and 21% above. Our DFT code gives the electrons' response and force constants. A repeat uses VASP. Our own scripts take slopes where runs give only forces or Berry phases, impose symmetry and sum rules, find the modes, and apply Gonze and Lee's formulas."}, "notes": ["Our DFT code calculated the response to a field and the vibrations at Γ by perturbation theory in LDA, for the relaxed crystal."], "values": {"electronic_permittivity": 3.02, "static_permittivity": 7.2, "refractive_index": 1.739, "birefringence": 0.02, "lowest_optical_vibration_at_Γ_in_cm⁻¹": 33, "highest_vibration_at_Γ_without_the_longitudinal_shift_in_cm⁻¹": 987, "highest_vibration_at_Γ_with_the_longitudinal_shift_in_cm⁻¹": 996}, "structure": {"cell": {"a": 7.445, "b": 5.648, "c": 10.052}, "sites": [["K", "4c", 0.0182, 0.25, 0.196], ["K", "4c", 0.3372, 0.25, 0.9125], ["Cr", "4c", 0.2693, 0.25, 0.5763], ["O", "4c", 0.2048, 0.25, 0.4207], ["O", "4c", 0.4879, 0.25, 0.5859], ["O", "8d", 0.1883, 0.0143, 0.6486]], "relaxed_in": "LDA", "starting_structure": "a measured one from the Crystallography Open Database"}, "notes_on_the_results": {"notes": ["Electronic permittivity ε∞, with the ions held: 3.04 along a, 3.05 along b and 2.98 along c, with a mean of 3.02. Well below the gap and above the vibrations, the mean gives a refractive index of 1.739, and the birefringence is 0.020.", "Born charges in e, as means over directions: K1 +1.32, K2 +1.22 (principal values +1.08, +1.18 and +1.40), Cr +2.71, O1 −1.32 (principal values −2.49, −0.75 and −0.72), O2 −1.28 (principal values −2.61, −0.64 and −0.60), O3 −1.32 (principal values −2.56, −0.73 and −0.68).", "Static permittivity, with the ions free and the cell held: 5.72 along a, 8.59 along b and 7.23 along c, with a mean of 7.18. Of the 4.16 that the ions add to the mean, 0.68 comes from the vibration at 123 cm⁻¹ (kinetic energy 73% K and 19% O), 0.62 from that at 103 cm⁻¹ (77% K and 14% O) and 0.53 from that at 59 cm⁻¹ (92% O). The polar vibrations' mean frequency, weighted by what each adds and taken over inverse squares, is 107 cm⁻¹.", "Optical vibrations at Γ, without the longitudinal shift, run from 33 to 987 cm⁻¹, and number 81. The lowest one's kinetic energy is 55% O, 28% K and 16% Cr, and the highest one's 69% O and 31% Cr. With the field that a long polar wave brings, the highest frequency in any direction is 996 cm⁻¹."]}, "run_times": {"this_calculation": ["Our DFT code, LDA DFPT Γ-point phonons, permittivity and Born charges with their ground state (28 atoms, 24 k-points): 5.6 min on 16 vCPUs (AMD EPYC)."]}}